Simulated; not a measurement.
{"formula": "K3Pb2USe6", "space_group": "C2/m", "property": "relaxed structure and formation energy", "method": {"name": "r²SCAN+rVV10", "program": "dft", "known_error": "On compounds of Pa to Cm in our tests, with or without rVV10, it missed over 50 measured formation enthalpies by 0.07 to 0.08 eV per atom and 147 volumes by 2.2% on average. Its competing phases and elements may have used any of our builds. Put on one zero, their energies agreed within 0.13 meV per atom in nine of ten, but about one magnetic run in fifty ended in another state."}, "notes": ["A learned potential took the relaxation's first steps, and DFT finished it. No distortion of lower symmetry was looked for, except any that an order of spins or orbitals brings, so the crystal may be unstable against one.", "The values with spin–orbit coupling rest on a further run, with no atom moved and the spins started along c. All the others leave it out. With Pa to Cm we haven't tested the coupling's effect on the formation energy against measurement, and it can differ much between functionals and between programs.", "The hull is built from a list of measured and predicted phases of these elements, in the same method. Most of those were relaxed by a learned potential and then loosely by DFT, which in a few left the potential's cell as it was.", "In our tests the cohesive energies of Th to Cm missed by up to 1 eV per atom.", "Without spin–orbit coupling, which lowers free atoms of Tl, Pb, Bi and Po, the cohesive energy is too high.", "A label such as K1 counts that element's sites, in the structure's order.", "The formation energy is relative to bcc K, fcc Pb, α-U and trigonal Se.", "Our list of phases has no other structure of this formula, so none was compared.", "A partly filled 5f shell has several states in r²SCAN, and a calculation can end in one that is up to 0.1 eV per atom above the lowest, with another gap and another ranking of the magnetic orders.", "The moments on uranium are the spins alone, without the orbital moment, which opposes the spin and is usually as large or larger. The real moments on uranium, and their order, may be quite different, or they may vanish.", "Uranium has no stable isotope, so this crystal is radioactive.", "Its gap is called direct or indirect in the zone of the magnetic cell, which is twice as large as the crystal's primitive cell and folds its bands. r²SCAN puts the filled 5f levels of uranium too high and the empty ones too low, so the real gap may be much wider than r²SCAN's.", "With spin–orbit coupling a gap in r²SCAN+rVV10 is usually too narrow, so it needn't be nearer the real one than the gap without.", "r²SCAN+rVV10 can choose the wrong magnetic order, or give one to a crystal that really has none."], "caution": "Some of these results are doubtful; see the notes after them.", "values": {"formation_energy_eV_per_atom": -1.266, "energy_above_hull_meV_per_atom": 0, "cohesive_energy_eV_per_atom": 3.87, "band_gap_eV": 1.3, "gap_is_direct": false, "least_direct_gap_eV": 1.33, "density_g_per_cm3": 5.66, "volume_Å3_per_atom": 30.39, "magnetic_order": "antiferromagnetic", "kind_of_order_is_decided_in_this_method": true, "net_moment_μB_per_formula_unit": 0.0, "formation_energy_with_spin_orbit_eV_per_atom": -1.236, "band_gap_with_spin_orbit_eV": 1.14, "dimensions_of_bonding": 3, "is_polar": false, "nearest_neighbours_Å": {"U–Se": 2.78, "Pb–Se": 3.06, "K–Se": 3.23}, "neighbours": {"K1": "6 Se (4 at 3.23 and 2 at 3.47 Å) [KSe₆ octahedron, angles 76 to 104°]", "K2": "6 Se (2 at 3.23, 2 at 3.29 and 2 at 3.38 Å) [KSe₆ octahedron, angles 75 to 101°]", "Pb": "6 Se (4 at 3.06 and 2 at 3.07 Å) [PbSe₆ octahedron, angles 79 to 96°]", "U": "6 Se at 2.78 Å [USe₆ octahedron]", "Se1": "1 U at 2.78 Å, 2 Pb at 3.06 Å and 3 K (2 at 3.29 and 1 at 3.47 Å)", "Se2": "1 U at 2.78 Å, 2 Pb at 3.06 and 3.07 Å and 3 K (2 at 3.23 and 1 at 3.38 Å)"}, "lowest_mixture_of_other_formulas": [{"formula": "K3USe4", "space_group": "P2/c", "share_of_atoms": 0.667, "formation_energy_eV_per_atom": -1.505, "structure_is_from": "Alexandria"}, {"formula": "PbSe", "space_group": "Fm-3m", "share_of_atoms": 0.333, "formation_energy_eV_per_atom": -0.669, "structure_is_from": "the Materials Project"}], "energy_above_that_mixture_meV_per_atom": -40}, "structure": {"cell": {"a": 7.536, "b": 13.025, "c": 7.842, "beta": 108.66}, "sites": [["K", "2a", 0, 0, 0], ["K", "4g", 0, 0.3238, 0], ["Pb", "4h", 0, 0.165, 0.5], ["U", "2d", 0, 0.5, 0.5], ["Se", "4i", 0.2688, 0, 0.7139], ["Se", "8j", 0.2226, 0.3475, 0.7114]], "relaxed_in": "r²SCAN+rVV10", "before_relaxation": {"source": "a calculated one from the Alexandria database", "space_group": "C2/m", "cell": {"a": 7.618, "b": 13.182, "c": 7.977, "beta": 108.68}, "sites": [["K", "2a", 0, 0, 0], ["K", "4g", 0, 0.3258, 0], ["Pb", "4h", 0, 0.1655, 0.5], ["U", "2d", 0, 0.5, 0.5], ["Se", "4i", 0.2687, 0, 0.7094], ["Se", "8j", 0.2211, 0.3484, 0.7088]]}}, "notes_on_the_results": {"notes": ["Through its 6 Se, Pb shares edges with 3 Pb and 3 U. Through its 6 Se, U shares edges with 6 Pb. That count leaves out K.", "The relaxed crystal is itself among the listed phases, one from Alexandria.", "The spins lie 7.5 Å or more apart and hardly couple, so they would be paramagnetic at all but the lowest temperatures.", "Its band edges weren't searched for again with spin–orbit coupling, so its gap with that may be too wide."]}, "run_times": {"relaxation_and_ground_state": ["The learned potential PET-OMat, first guess at the structure, which DFT may not use (12 atoms): 8 s on 4 vCPUs (AMD EPYC).", "r²SCAN+rVV10 single point, 7 runs (12 atoms): from 12 s (3×3×3 k-mesh, light settings) to 26 s (36 k-points, spin-polarised, light settings) on 4 vCPUs (Intel Xeon), summing to 2.3 min.", "r²SCAN+rVV10 single point, 8 runs (spin-polarised): from 6 s (24 atoms, 12 k-points, light settings) to 52 s (24 atoms, 75 k-points) on 16 vCPUs, summing to 2.5 min.", "r²SCAN+rVV10 relaxation (12 atoms, 3×3×3 k-mesh, spin-polarised, 6 steps): 49 s on 16 vCPUs (AMD EPYC).", "r²SCAN+rVV10 single point with band energies, 4 runs (24 atoms, spin-polarised): from 18 s (8 k-points, bands at 9 k-points) to 59 s (75 k-points, bands at 11 k-points) on 16 vCPUs (Intel Xeon), summing to 2.9 min.", "r²SCAN+rVV10+SOC single point with band energies (24 atoms, 8 k-points, bands at 9 k-points): 35 s on 16 vCPUs (AMD EPYC).", "Together these used 2.0 vCPU-hours."]}}